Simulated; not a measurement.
{"series": "The residual resistivity of Al3Zr (D023) with vacancies on sites of Zr", "what_changes": "their number", "about": "These values are gathered from the members' own records, and the series may have further members that aren't given here. A pair of members is compared in the methods that have both. The methods disagree on it if two put it in opposite orders, each by more than any stated margin, and it's otherwise too close to tell if one is within that margin. Signs are counted likewise. A percentage is null where the mean size is within the margin. Agreement between methods doesn't show that they're right.", "quantities": [{"quantity": "the residual resistivity, in µΩ·cm", "methods_and_checks": ["The Kubo–Greenwood formula on plane-wave DFT in VASP, with our own extrapolation from an added scattering rate η to none, in three random supercells of about 200 sites, with their atoms at rest after relaxations by a learned potential and then PBEsol. The cells' scatter leaves a value unsure by several per cent or more, in all the methods alike, so close members' order is unsure. We didn't calculate whether a crystal would hold so much disorder. We compared about 680 of our results with about 3 defects for each 100 sites, in PBEsol, with the dilute limit by another method and program, which they needn't match exactly. In hosts with ample carriers, about 530 defects with no spin gave a median of 0.99 times that limit, with four fifths between 0.78 and 1.22 times, and all between 0.3 and 2.5. Another 70 weak scatterers, whose limit is under 5 µΩ·cm, gave 0.8 to 2.3 times, and 34 that were run with spin 0.2 to 1.9. In semimetals and other hosts with few carriers, 46 gave 0.1 to 3.3 times. That leaves out the cases that we call unresolved and ten whose guests lay in another place, and no larger amount was compared. The functionals share these errors, so their spread is no bound on them. This method narrowly passed its lab check on crystals. r²SCAN (or PBEsol, for three with moments) was off by a factor of 1.32 on average, where our limit for passing is 1.35, against the measured residual resistivities of 21 crystals with 2 to 26% of vacancies or solutes. It gave 0.6 to 1.3 times the measured value, but 3.5 times for one nitride whose perfect crystal is unstable. It put in the right order all ten pairs that differ only in amount, and whose measured values differ by over 20%. None had interstitials or exchanged atoms, and none was of NiAl, TiN, Ru, Mo, Rh or Ir."], "members": [{"member": "2.9 for each 100 of all its sites, which is 12% of its Zr sites", "r²SCAN": 101.0, "PBEsol": 101.0, "LDA": 101.0}, {"member": "5.8 for each 100 of all its sites, which is 23% of its Zr sites", "r²SCAN": 145.0, "PBEsol": 145.0, "LDA": 145.0}, {"member": "12.0 for each 100 of all its sites, which is 48% of its Zr sites", "note": "A cell changed its shape by 5%, which a film's surroundings might not allow.", "r²SCAN": 146.0, "PBEsol": 140.0, "LDA": 139.0}], "agreement": {"margin": 2.0, "all methods": {"on_each_member's_sign": {"agree": 3, "disagree": 0}, "on_each_pair's_order": {"agree": 2, "disagree": 0, "too_close_to_tell": 1}}, "PBEsol against r²SCAN": {"on_each_member's_sign": {"agree": 3, "disagree": 0}, "on_each_pair's_order": {"agree": 2, "disagree": 0, "too_close_to_tell": 1}, "mean_difference": -2.0, "mean_absolute_difference_as_percent_of_the_mean_size": 1.5, "mean_absolute_difference_in_changes_between_members_as_percent_of_their_mean_size": 13.3}, "LDA against r²SCAN": {"on_each_member's_sign": {"agree": 3, "disagree": 0}, "on_each_pair's_order": {"agree": 2, "disagree": 0, "too_close_to_tell": 1}, "mean_difference": -2.33, "mean_absolute_difference_as_percent_of_the_mean_size": 1.8, "mean_absolute_difference_in_changes_between_members_as_percent_of_their_mean_size": 15.6}}}]}